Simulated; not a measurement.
{"material": "amorphous Ge₂₇S₂₈Te₂₄Se₂₁", "family": "infrared chalcogenide glasses", "design": {"base": "Ge", "second": "Te", "second_percent": 24, "third": "S", "third_percent": 28, "fourth": "Se", "fourth_percent": 21}, "nominal_atomic_percent": {"Ge": 27.0, "S": 28.0, "Se": 21.0, "Te": 24.0}, "method": "One cell of this glass, which learned potentials quenched from the melt and DFT then relaxed. One cell's values scatter about the glass's. The melts were cooled under a load, which was chosen to bring six trial glasses near their measured densities. So fast a quench leaves more disorder than a real glass has, and the composition may really crystallise or unmix. VASP then calculated the cells in r²SCAN+rVV10 at one k-point, without spin. A cell counts as relaxed if no force is over 0.15 eV/Å. A learned potential proposes how the ions follow a strain or a field, and directions in which it slides are pinned. That can leave one cell's modulus a fifth too high. The moduli are Voigt's averages, an upper bound. Neighbours are counted within 0.4 Å of the sum of their covalent radii but not across four-membered rings, and their means are over the atoms. The mean bond length averages each kind of bond's median. The formation energy is from the elements' crystals and molecules, whose runs had their own cutoff and k-meshes, with no correction. The electrons' responses are plain r²SCAN's. The spectrum is of independent electrons on a finer mesh, with the empty bands raised by HSE06's shift. Tauc's line is fitted where α is 100,000 to 400,000 per cm. The index is at 1550 nm, from that spectrum alone. The index leaves out the defects' absorption, below the Tauc gap or under 0.25 eV in r²SCAN. A nearly gapless cell's index can be a fifth from the others'.", "check_against_measurements": {"summary": "Against measurements on chalcogenide films and glasses, this method's mean error, and its root-mean-square error in a change, were: density 3% low and 4% (32 cases, and 1 with no value); Young's modulus 14% low and 20% (32 cases); index 7% high and 11% (18 cases); dielectric constant κ 4% high and 24% (8 cases, and 2 with no value); Tauc gap 22% low and 29% (27 cases). Over amorphous materials of all sorts, they were 1% high and 2% for 50 bond lengths, and 1% high and 13% for 53 coordination numbers. Between like materials the Tauc gap did no better than predicting no change. There were too few cases to judge dielectric constant κ. No formation energy or thermal conductivity was compared.", "properties": {"density": {"bar": "met", "least_change_taken_as_resolved": "10%"}, "Young's modulus": {"bar": "missed, with an error in a change of 20%, against a bar of 13% and 44% for predicting no change", "least_change_taken_as_resolved": "22%"}, "refractive index": {"bar": "missed, with an error in a change of 11%, against a bar of 3.5% and 22% for predicting no change", "least_change_taken_as_resolved": "13%"}, "mean bond length": {"bar": "missed, with an error in a change of 2.7% among films, against a bar of 2% and 22% for predicting no change", "least_change_taken_as_resolved": "4%"}, "mean coordination number": {"bar": "missed, with an error in a change of 13% (15% among films), against a bar of 10% and 69% for predicting no change", "least_change_taken_as_resolved": "17%"}}, "failed": {"Tauc gap, between like materials": "an error in a change of 29%, against a bar of 9% and 24% for predicting no change"}}, "atoms_in_the_cell": {"Ge": 27, "S": 28, "Se": 21, "Te": 24}, "density_g_per_cm3": 4.004, "youngs_modulus_gpa": 17.119, "mean_coordination": 2.58, "mean_bond_length_angstrom": 2.406, "formation_energy_ev_per_atom": -0.168, "static_dielectric_constant": 10.512, "refractive_index": 2.674, "tauc_gap_ev": 1.385, "bulk_modulus_gpa": 12.914, "shear_modulus_gpa": 6.692, "electronic_dielectric_constant": 7.073, "hse06_gap_between_levels_at_gamma_ev": 0.752, "failures": [], "structure_from_the_learned_potential": {"cubic_cell_side_angstrom": 14.559, "positions_angstrom": {"Ge": [[7.597, 7.927, 8.921], [11.108, 2.62, 5.788], [4.337, 8.346, 1.713], [2.271, 5.846, 11.457], [6.866, 4.711, 9.652], [9.815, 3.245, 2.771], [8.321, 11.48, 8.325], [0.596, 13.871, 2.874], [7.1, 7.198, 14.408], [12.258, 0.614, 8.939], [9.792, 8.889, 6.451], [6.047, 1.535, 9.255], [12.382, 6.175, 11.75], [7.79, 3.64, 0.504], [11.488, 6.099, 4.719], [0.681, 9.803, 8.214], [1.217, 0.155, 14.153], [13.276, 7.948, 6.993], [1.388, 2.876, 12.879], [13.881, 0.62, 5.833], [2.548, 11.746, 9.462], [12.992, 3.398, 11.105], [5.261, 7.425, 11.436], [12.575, 12.782, 3.442], [3.984, 3.855, 7.752], [6.998, 10.608, 1.015], [5.318, 13.458, 8.224]], "S": [[2.756, 1.09, 12.817], [14.145, 9.902, 6.278], [2.441, 5.308, 8.284], [12.417, 4.348, 13.046], [1.278, 0.214, 4.817], [13.151, 0.1, 2.308], [7.758, 7.97, 6.697], [4.807, 10.235, 0.641], [0.012, 11.751, 3.154], [0.319, 11.483, 9.638], [5.269, 8.52, 3.761], [6.271, 0.656, 7.204], [2.4, 4.697, 13.552], [2.282, 14.142, 1.47], [0.63, 3.185, 10.79], [13.242, 2.676, 5.187], [8.576, 6.106, 9.787], [12.298, 5.065, 9.782], [12.009, 1.43, 11.03], [3.285, 7.895, 12.223], [7.731, 2.691, 10.088], [9.945, 1.549, 4.204], [5.418, 8.061, 9.306], [4.009, 2.409, 9.458], [2.896, 9.905, 8.199], [13.581, 6.308, 5.543], [0.064, 7.74, 8.806], [6.882, 8.454, 12.567]], "Se": [[0.1, 12.968, 12.997], [9.655, 11.252, 6.366], [8.713, 9.75, 9.901], [8.535, 5.453, 13.73], [6.148, 4.75, 7.404], [8.166, 8.557, 1.447], [7.595, 4.182, 2.802], [9.76, 2.308, 0.561], [10.405, 1.547, 7.759], [6.071, 11.368, 7.538], [10.794, 11.508, 2.772], [14.461, 0.903, 8.133], [2.98, 13.594, 8.03], [5.959, 14.051, 10.467], [14.321, 2.005, 14.374], [11.253, 8.179, 8.176], [5.058, 6.329, 0.669], [12.31, 13.42, 5.724], [5.321, 5.05, 11.445], [10.149, 4.779, 6.152], [10.574, 8.272, 4.322]], "Te": [[11.581, 10.935, 0.095], [8.769, 13.937, 14.329], [7.517, 11.944, 3.237], [7.611, 11.683, 13.273], [11.95, 10.128, 11.888], [5.514, 0.923, 3.347], [3.752, 11.82, 11.772], [3.19, 9.496, 4.574], [1.663, 10.995, 13.311], [3.175, 3.026, 5.427], [0.04, 7.56, 12.098], [10.522, 7.864, 12.315], [9.104, 13.395, 9.917], [1.782, 8.483, 2.197], [5.659, 2.638, 13.977], [2.743, 7.066, 6.475], [11.651, 5.072, 2.366], [5.755, 0.233, 0.679], [12.761, 8.254, 1.585], [4.984, 12.845, 3.877], [11.418, 13.508, 13.602], [3.997, 5.464, 4.517], [11.738, 12.681, 9.455], [0.1, 6.83, 0.267]]}}, "structure_relaxed_by_dft": {"cubic_cell_side_angstrom": 14.648, "positions_angstrom": {"Ge": [[7.6, 7.99, 9.0], [11.154, 2.627, 5.781], [4.383, 8.217, 1.682], [2.23, 5.92, 11.545], [6.913, 4.766, 9.723], [9.844, 3.333, 2.7], [8.352, 11.551, 8.434], [0.651, 14.06, 2.894], [7.155, 7.208, 14.4], [12.241, 0.642, 8.93], [9.821, 8.932, 6.553], [6.1, 1.599, 9.415], [12.565, 6.265, 11.725], [7.846, 3.661, 0.367], [11.52, 6.124, 4.841], [0.678, 9.849, 8.274], [1.212, 0.179, 14.25], [13.332, 7.987, 7.083], [1.324, 2.893, 12.904], [13.914, 0.588, 5.838], [2.568, 11.769, 9.549], [13.107, 3.458, 11.06], [5.281, 7.481, 11.498], [12.78, 12.789, 3.385], [4.06, 3.927, 7.869], [7.045, 10.514, 1.153], [5.341, 13.586, 8.41]], "S": [[2.725, 1.112, 12.881], [14.158, 9.959, 6.373], [2.631, 5.526, 8.402], [12.611, 4.427, 13.023], [1.263, 0.268, 4.88], [13.258, 0.075, 2.286], [7.768, 8.045, 6.774], [4.892, 10.139, 0.659], [0.195, 11.892, 3.128], [0.337, 11.509, 9.74], [5.262, 8.231, 3.751], [6.281, 0.689, 7.361], [2.248, 4.742, 13.633], [2.328, 14.485, 1.515], [0.646, 3.116, 10.768], [13.291, 2.652, 5.183], [8.616, 6.185, 9.864], [12.461, 5.161, 9.748], [11.983, 1.552, 10.98], [3.313, 7.915, 12.336], [7.81, 2.764, 10.195], [9.965, 1.653, 4.142], [5.414, 8.12, 9.362], [4.074, 2.516, 9.633], [2.888, 9.979, 8.189], [13.634, 6.369, 5.595], [0.058, 7.778, 8.87], [6.899, 8.547, 12.629]], "Se": [[0.164, 12.96, 13.209], [9.716, 11.307, 6.487], [8.738, 9.801, 9.99], [8.608, 5.477, 13.693], [6.244, 4.775, 7.461], [8.301, 8.478, 1.383], [7.638, 4.259, 2.667], [9.852, 2.354, 0.511], [10.38, 1.368, 7.617], [6.072, 11.484, 7.695], [11.061, 11.371, 2.757], [14.454, 0.897, 8.146], [2.997, 13.704, 8.221], [6.017, 14.212, 10.645], [14.318, 1.975, 14.355], [11.288, 8.175, 8.258], [5.147, 6.249, 0.579], [12.379, 13.439, 5.648], [5.361, 5.111, 11.512], [10.217, 4.771, 6.27], [10.594, 8.29, 4.424]], "Te": [[11.274, 10.896, 14.533], [8.831, 13.998, 0.081], [7.386, 11.636, 3.499], [7.607, 11.784, 13.585], [11.945, 10.226, 11.861], [5.725, 0.868, 3.331], [3.806, 11.831, 11.829], [3.375, 9.604, 4.447], [1.808, 11.061, 13.524], [3.121, 2.979, 5.662], [0.057, 7.739, 12.145], [10.659, 7.868, 12.381], [9.16, 13.458, 10.036], [1.841, 8.607, 2.158], [5.701, 2.646, 13.968], [2.912, 7.084, 6.474], [11.763, 5.08, 2.491], [5.802, 0.245, 0.638], [12.946, 9.098, 1.488], [4.968, 12.897, 3.769], [11.471, 13.553, 13.804], [4.044, 5.312, 4.575], [11.797, 12.806, 9.527], [14.534, 7.099, 0.193]]}}, "run_times": ["melt and quench on a learned NEP in LAMMPS, and an anneal on PET-MAD-S 1.6, 6 runs (100 atoms): 1,032 to 1,595 s each on 4 vCPUs (AMD EPYC).", "r²SCAN+rVV10 relaxation in VASP, 6 runs (100 atoms): 429 to 2,620 s each on 16 vCPUs (AMD EPYC, Intel Xeon).", "r²SCAN response to a field in VASP, 3 runs (100 atoms): 2,627 to 3,498 s each on 16 vCPUs (AMD EPYC).", "r²SCAN+rVV10 force constants in VASP, 3 runs (100 atoms): 672 to 1,426 s each on 16 vCPUs (AMD EPYC).", "r²SCAN+rVV10 elastic constants in VASP, 6 runs (100 atoms): 1,003 to 1,670 s each on 16 vCPUs (AMD EPYC).", "HSE06 levels in VASP, 4 runs (100 atoms): 185 to 414 s each on 16 vCPUs (AMD EPYC).", "r²SCAN optical spectrum in VASP, 4 runs (100 atoms): 540 to 724 s each on 16 vCPUs (AMD EPYC).", "r²SCAN response to a field in VASP, with no result: 8,017 s on 16 vCPUs (AMD EPYC)."]}